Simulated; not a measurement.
{"formula": "Hf6MnCo5", "space_group": "Cmmm", "property": "plasma frequency and Fermi velocity", "method": {"name": "r²SCAN", "program": "The DFT code and BoltzTraP2 26.3.1", "known_error": "In our tests on 28 metals, its plasma frequencies missed the measured ones by 13% in the median and were mostly too high, most of all in the magnets Fe and FeSn, at 1.7 and 2.6 times the measured."}, "notes": ["The sums over the Fermi surface are at 300 K, without spin–orbit coupling. The plasma frequency is Drude's, unscreened. All electrons are taken to have one mean free path λ, which isn't calculated. Correlations that make electrons heavier are left out.", "These are the figures of the magnetic order that is given, and can change much with that order.", "The remaining notes are on the crystal's structure and ground state.", "r²SCAN puts the magnetic metals Cr, Fe and Co too low in energy beside many of their compounds, so one that has been made can seem unstable, most of all where that element is among its competing phases.", "r²SCAN can give a metal moments that are too large, or that the real one lacks, and can choose the wrong order."], "caution": "Some of these results are doubtful; see the notes after them.", "values": {"plasma_frequency_eV": 3.33, "rms_fermi_velocity_1e5_m_per_s": 3.73, "resistivity_times_mean_free_path_1e-16_ohm_m2": 18.2, "lowest_plasma_frequency_eV": 3.22, "highest_plasma_frequency_eV": 3.52, "resistivity_times_mean_free_path_along_best_axis_1e-16_ohm_m2": 16.7, "resistivity_times_mean_free_path_along_worst_axis_1e-16_ohm_m2": 19.1, "spin_polarisation_of_current_percent": 46}, "structure": {"cell": {"a": 4.478, "b": 13.427, "c": 6.306}, "sites": [["Hf", "4k", 0, 0, 0.2467], ["Hf", "8n", 0, 0.3346, 0.2482], ["Mn", "2b", 0.5, 0, 0], ["Co", "2c", 0.5, 0, 0.5], ["Co", "4i", 0, 0.1663, 0], ["Co", "4j", 0, 0.1667, 0.5]], "relaxed_in": "r²SCAN", "starting_structure": "a calculated one from the Alexandria database"}, "ground_state": {"method": "r²SCAN", "program": "dft", "energy_above_hull_meV_per_atom": 28, "magnetic_order": "ferromagnetic"}, "notes_on_the_results": {"notes": ["The plasma frequency is 3.52 eV along c, 3.26 along a and 3.22 along b, with a root mean square of 3.33.", "The resistivity times λ is 16.7 × 10⁻¹⁶ Ω m² along c, 19.1 along a and 19.1 along b, with a harmonic mean of 18.2.", "The mean plasma frequency is 2.84 eV for the majority spin and 1.74 eV for the minority spin, which add in squares. In these sums the two spins have 0.41 and 0.07 states per eV and atom, with root-mean-square velocities of 3.45 and 5.06 × 10⁵ m/s. With one relaxation time, the current's spin polarisation is 46%, in favour of the majority spin.", "A check of the slopes at some points suggests that the interpolation makes the plasma frequency about 3% too low."]}, "run_times": {"this_property": ["r²SCAN single point with band energies, 40 runs (12 atoms, 480 k-points, spin-polarised): from 38 s (bands at 83 k-points) to 2.2 min (bands at 408 k-points) on 16 vCPUs, summing to 47 min.", "BoltzTraP2, band interpolation and Boltzmann transport, 4 runs (12 atoms, 15 bands): from 7 s (83 irreducible k-points) to 15 s (1,222 irreducible k-points) on 4 vCPUs (AMD EPYC), summing to 38 s.", "BoltzTraP2, band interpolation and Boltzmann transport, 2 runs (12 atoms, 15 bands): 43 s (3,381 irreducible k-points) and 5.3 min (9,255 irreducible k-points) on 32 vCPUs.", "Together these used 16 vCPU-hours."]}}